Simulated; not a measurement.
{"formula": "Sc5Co2Sb", "space_group": "I4/mcm", "property": "orbital make-up of the electronic states", "method": {"name": "r²SCAN, with Löwdin's projections of the states", "program": "our DFT code", "known_error": "In our tests on 61 crystals, our DFT code and VASP agreed within 0.05 eV on a centre and 1 point on a share nine times in ten, but another choice of orbitals often changes a share by 10 to 60% of itself, and typically moves a centre by 0.1 eV, or by 0.3 for an early metal's d and 0.7 for a metal's p."}, "notes": ["Our DFT code projects the states on free atoms' orbitals, made orthogonal by Löwdin's method, and our own script averages over energy, so counts and shares are approximate.", "A shell's centre is the mean energy of the middle 80% of its filled states, over all its element's atoms, and its marks are the means around their 10% and 90% points. Its count includes its share of the bonds, so a formally empty shell has one too.", "Energies are from the Fermi level, and states are counted down to −12 eV, or −17 for Sc 3d, Sb 5s and Sb 5p. A shell may have gaps between its marks, so its centre is a mean and needn't be a level. Weight in a distant band can pull a mark far out, and the centre too.", "Densities of states are of both spins, and are converged to about 5%, except beside narrow peaks and in dips. Those at the Fermi level are averaged over about 0.1 eV, so beside a steep edge they take in its tail.", "The rest of the states lies in shells that aren't named, such as most elements' outer s, or in no orbital, as between the atoms. Most metals' empty p shells aren't projected on, so their neighbours' counts and shares take in part of that weight.", "The d shell of Sc is wide enough to take in part of the neighbours' states, so its weight in the filled states and at the Fermi level can be too high.", "These states are calculated without spin–orbit coupling, which would split Sb 5p.", "The remaining notes are on the crystal's structure and ground state.", "r²SCAN puts the magnetic metals Cr, Fe and Co too low in energy beside many of their compounds, so one that has been made can seem unstable, most of all where that element is among its competing phases.", "r²SCAN can give a metal moments that are too large, or that the real one lacks, and can choose the wrong order."], "values": {"filled_shells": {"Sc 3d": {"electrons_per_atom": 1.9, "centre_eV": -1.61, "lower_mark_eV": -3.7, "upper_mark_eV": -0.2}, "Co 3d": {"electrons_per_atom": 7.9, "centre_eV": -1.95, "lower_mark_eV": -3.1, "upper_mark_eV": -0.8}, "Sb 5s": {"electrons_per_atom": 1.6, "centre_eV": -10.15, "lower_mark_eV": -10.4, "upper_mark_eV": -7.8}, "Sb 5p": {"electrons_per_atom": 4.1, "centre_eV": -3.41, "lower_mark_eV": -4.5, "upper_mark_eV": -1.7}}, "states_at_the_fermi_level_per_eV_per_atom": 0.7, "mean_states_per_eV_per_atom_in_ranges_from_the_fermi_level": {"−1.5 to 0 eV": 0.91, "−0.3 to 0 eV": 0.83, "0 to 0.3 eV": 0.85, "0 to 1.5 eV": 1.18}, "shares_at_the_fermi_level_percent": {"Sc 3d": 63, "Co 3d": 18, "Sb 5p": 1, "the rest": 17}, "states_at_the_fermi_level_per_eV_per_atom_of_its_element": {"Sc 3d": 0.71, "Co 3d": 0.52, "Sb 5s": 0.005, "Sb 5p": 0.084}}, "structure": {"cell": {"a": 6.813, "c": 13.931}, "sites": [["Sc", "4c", 0, 0, 0], ["Sc", "16l", 0.1685, 0.6685, 0.1333], ["Co", "8h", 0.3823, 0.8823, 0], ["Sb", "4a", 0, 0, 0.25]], "relaxed_in": "r²SCAN", "starting_structure": "a calculated one from the Alexandria database"}, "ground_state": {"method": "r²SCAN", "program": "our DFT code", "energy_above_hull_meV_per_atom": 67, "magnetic_order": "ferrimagnetic"}, "notes_on_the_results": {"notes": ["Within 1.5 eV of the Fermi level the density of states, per eV and atom and averaged over about 0.1 eV, is highest (1.65) at +0.75 eV. Within 1.5 eV of the Fermi level it is lowest (0.70) at +0.05 eV."]}, "run_times": {"this_property": ["Our DFT code, r²SCAN single point with density of states (16 atoms, 6×6×6 k-mesh, 11×11×11 k-mesh for the density of states, spin-polarised): 80 s on 16 vCPUs (AMD EPYC)."]}}